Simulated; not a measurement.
{"film": "amorphous In–Ga oxide (In:Ga = 1:1)", "defect": "an oxygen vacancy", "method": "Plane-wave PAW DFT in VASP 6.6.1, with the potentials In_d, Ga_d_GW, Zn, O and H, at 450 eV, in a periodic amorphous cell of about 72 metal atoms, made self-consistent at the one k-point (¼, ¼, ¼). Each run begins with a rough one in PBEsol, which in a charged cell gives a BRMIX warning, as it starts from neutral atoms. Every run is a single point at a structure that r²SCAN relaxed in our DFT code, in a cell that a learned potential had quenched. A defect's structure is a minimum from a search about one site. It needn't be the lowest there, nor its charge the stable one. The cell has one defect for about 100 O, and a uniform background cancels any charge. Its O are matched to the perfect film's by the least movement, which also names any vacant site, and a distance from the defect is from the nearest of that site and its H. r²SCAN and LAK are meta-GGAs, and HSE06 is a screened hybrid. A shift is a core electron's binding energy, as XPS sees it, less its element's mean in the perfect cell. An initial-state shift has no hole, and is that of the depth of r²SCAN's 1s level, for the metals too. A shift with the hole comes from the cost in total energy of taking an electron from one atom's O 1s, In 3d, Ga 2p or Zn 2p shell and out of the cell, while the valence electrons relax, without spin, and the atoms and the other core electrons are held. That cost less the 1s level's depth is set against its mean over eight O, or two atoms of that metal, drawn at random from the perfect cell, and the difference is added to the initial-state shift. A defect's cell is aligned with the perfect one on the levels of the half of the atoms that lie furthest from the defect. The atoms described are any hydroxyl's O, the nearest metal to any H on metal and, where electrons are trapped, the nearby metal or pair of metals whose spheres gain most s electrons in r²SCAN. Beside an H, those must also match the metals that hold the electrons in our DFT code. If that leaves no O or no metal, the most changed one is added, which is that within 4 Å whose 1s level the defect moves most, up or down. In, Ga and Zn count as bonded to O within 2.65, 2.35 and 2.5 Å, and to H within 2.45, 2.2 and 2.25, and H to O within 1.3.", "film's_making": "The film is modelled by 8 cubic, periodic and stoichiometric cells of 180 atoms, with no surface and no hydrogen of their own. A learned potential cooled each from a melt, at 10 K/ps from 1,900 to 700 K, at no pressure. r²SCAN relaxed the cells to zero pressure, though a cube keeps a shear stress of about 1 GPa, and aged them: it put a vacancy (neutral, and +2) or a proton at each O, or a hydride beside each metal atom, relaxed, undid that and relaxed again, and kept any form that was over 0.04 eV lower with no O–O or metal–metal bond. A wider search can still find lower ones. A sputtered or ALD film isn't made so, and its structure may differ.", "known_errors": "An initial-state shift can have the wrong sign beside a defect: in our first 450 or so defects, r²SCAN's hole added 0.4 to 1.0 eV at a hydroxyl, and took 0.3 to 1.0 eV from a metal with trapped electrons, 0.2 ± 0.1 from a hydride's metal and 0.1 ± 0.2 from an O beside a vacancy. Beside a charged defect that was alone, with no free carriers, the shifts would be roughly 0.2 eV higher for each positive charge and lower for each negative one, which can be 100% of them, and that isn't added. The few drawn atoms leave the zero of the shifts with a hole unsure by about 0.04 eV, or 8% of a shift of 0.5 eV. In five defects' cells, a cutoff of 600 eV or four k-points moved r²SCAN's shifts by at most 0.01 eV, or 2% of their mean size. Between gases, such shifts were within about 5% of those of PySCF with all electrons, though each metal had only two or three gases. No larger cell was tried, and no second code has repeated a film.", "lab_check": "Against hydroxyls' measured O 1s shifts in eight crystalline hydroxides and oxyhydroxides, r²SCAN's were 14% (0.16 eV) off on average, mostly too small, which passes our bar of 25%. LAK's and HSE06's were 12% off. In amorphous InGaZnO₄, ZnGa₂O₄ and ZnAl₂O₄, seven separations of O 1s from a metal's line, less the same in that metal's own oxide, were 92% (0.23 eV) off in r²SCAN, which misses that bar, though the sources themselves scatter by 0.1 to 0.3 eV. The shifts of metal–metal bonds in GaSe and InSe had the right sign and were 33% too small, but are too few for a test. No shift at a vacancy or a hydride was checked.", "series": "XPS shifts: oxygen vacancies in amorphous In–Ga oxide (In:Ga = 1:1)", "cell": {"name": "cell 8, site 169", "atoms_with_no_defect": "In36 Ga36 O108", "side_Å": 13.16, "film's_density_g/cm³": 6.02}, "charge": "+2", "metals_about_the_vacant_site_in_the_perfect_film": "In2Ga", "atoms_within_4_Å_of_the_defect_or_described_below,_by_their_numbers_in_this_cell,_xyz_in_Å": "the vacant site: 0.00 0.00 0.00; O 155: 1.52 -0.56 0.47; In 33: -0.93 0.08 1.68; O 164: -0.10 0.37 -2.08; In 3: -0.64 -1.63 -1.45; O 175: -1.27 -1.95 0.66; Ga 39: 0.85 2.10 -1.35; O 117: -2.73 0.34 0.69; O 87: 1.31 2.67 0.45; O 125: 2.43 1.13 -1.40; Ga 54: 1.73 -1.64 1.93; O 149: 0.62 -0.57 2.95; In 17: 2.67 -1.08 -1.30; O 107: -1.18 2.38 1.79; In 6: 2.96 1.25 0.80; O 138: -0.83 2.91 -1.35; O 174: 1.14 -2.40 -2.21; Ga 55: -3.30 -1.30 -0.04; O 79: -2.68 -1.51 -1.82; Ga 60: 0.04 0.50 -3.94", "about_this_form": ["A wider search in r²SCAN has since found a lower form at this site and charge."], "atoms": [{"line": "O 1s of atom 175", "is": "the most changed O within 4 Å", "neighbours_(and_how_many_O_each_metal_has)": "In at 2.22 Å (5 O), In at 2.24 Å (5 O), Ga at 2.24 Å (5 O), In at 2.30 Å (5 O)", "from_the_defect_Å": 2.42, "in_the_perfect_film": "Ga at 2.09 Å (5 O), In at 2.13 Å (5 O), In at 2.25 Å (5 O), In at 2.51 Å (6 O)", "moved_from_there_Å": 0.39, "initial-state_shift_in_r²SCAN_eV": 0.51, "of_which_the_change_from_the_perfect_film_eV": 0.47, "shift_with_the_hole_eV": {"r²SCAN": -0.01, "LAK": 0.01, "HSE06": 0.0}}, {"line": "In 3d of atom 33", "is": "the most changed metal within 4 Å", "neighbours": "O at 2.07, 2.10, 2.12, 2.30 and 2.32 Å; nearest metal In at 3.18 Å", "from_the_defect_Å": 1.93, "in_the_perfect_film": "O at 2.04, 2.09, 2.10, 2.13 and 2.25 Å; nearest metal Ga at 3.10 Å", "moved_from_there_Å": 0.24, "initial-state_shift_in_r²SCAN_eV": 0.5, "of_which_the_change_from_the_perfect_film_eV": 0.84, "shift_with_the_hole_eV": {"r²SCAN": 0.4, "LAK": 0.41, "HSE06": 0.46}}], "other_atoms_within_4_Å": {"columns": "the atom (and its neighbours), its distance from the defect in Å, its initial-state shift in r²SCAN, and the change in that from the perfect film, in eV", "rows": ["O 155 (In2Ga, was In2Ga2) 1.69 -0.02 0.03", "O 164 (InGa2, was InGa3) 2.12 -0.01 0.17", "In 3 (5 O, was 6 O) 2.27 0.59 0.29", "Ga 39 (5 O) 2.64 0.21 0.63", "O 117 (In2Ga) 2.84 -0.06 0.26", "O 87 (In2Ga2) 3.01 0.06 0.15", "O 125 (In3Ga) 3.02 -0.73 -0.28", "Ga 54 (4 O) 3.07 -0.08 0.02", "O 149 (InGa2) 3.07 0.14 0.02", "In 17 (6 O) 3.16 -0.56 -0.03", "O 107 (In4, was In3) 3.20 0.11 0.40", "In 6 (7 O) 3.31 -0.09 0.12", "O 138 (InGa2) 3.32 0.22 0.26", "O 174 (In3Ga) 3.45 0.34 0.02", "Ga 55 (5 O) 3.55 -0.26 0.02", "O 79 (In2Ga2) 3.58 0.12 0.06", "Ga 60 (4 O) 3.97 0.02 0.04"]}, "initial-state_shifts_in_r²SCAN_of_the_cell's_107_O": {"mean_change_from_the_perfect_film_of_the_11_within_4_Å_eV": 0.14, "greatest_eV": {"here": 1.03, "at_the_same_sites_in_the_perfect_film": 0.91}, "number_over_+0.8_eV": {"here": 4, "at_the_same_sites_in_the_perfect_film": 3}}, "rough_addition_to_the_shifts_beside_the_defect_if_it_were_alone,_with_no_background_or_free_carriers,_as_a_point_charge_in_the_film's_calculated_static_permittivity_eV": 0.4, "mean_seconds_for_one_hole_on_16_vCPUs,_with_the_last_two_starting_from_r²SCAN's_orbitals": {"the start in PBEsol": 660, "r²SCAN": 322, "LAK": 444, "HSE06": 2222}, "run_times": ["r²SCAN ground state, with core levels and field gradients, in VASP, 2 runs (179 to 180 atoms): 702 to 893 s each on 16 vCPUs (AMD EPYC, Intel Xeon).", "single points with a core hole in r²SCAN, then LAK, then HSE06, in VASP, 2 runs (179 atoms): 2,873 to 4,425 s each on 16 vCPUs (AMD EPYC, Intel Xeon).", "LAK ground state, with core levels and field gradients, in VASP (179 atoms): 800 s on 16 vCPUs (Intel Xeon).", "HSE06 ground state, with core levels and field gradients, in VASP (179 atoms): 3,058 s on 16 vCPUs (AMD EPYC)."]}